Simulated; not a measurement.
{"stack_from_the_bottom_up": "Rh(111) | 6 atomic planes of TiN(001) | Rh(111)", "subject": "The electrical resistance and the adhesion of a thin crystalline layer between two conductors, as at the floor of a via in a chip's wiring.", "series": ["Conductors on both sides of 6 atomic planes of TiN(001) (what changes is the conductor, and with it the match of the lattices)", "Films of TiN(001) between two crystals of Rh(111) (what changes is the film's thickness)"], "method": {"structure": "Plane-wave PAW r²SCAN in our DFT code, at 0 K, with a smooth cutoff centred on 510 eV and no spin–orbit coupling. The slab has 288 atoms and 100 Å², with vacuum beyond it and a dipole correction. Its crystals share one plane lattice, at which each bulk was relaxed along the normal. Each lead's outer planes keep that bulk's spacing, and the upper ones move as one block. The rest was relaxed with 10 k-points in the plane and 0.2 eV of Gaussian smearing, with spin. The candidate forms were ranked without spin, and only the lowest few were tried with it.", "search": "The learned potentials PET-MAD-XS and PET-MAD proposed forms, in 360 relaxations and short anneals. Those varied each crystal's translation and twin, and the number of each lead's atoms at its face (by whole formula units), which come from or go to its bulk. 2 of 2 independent searches ended within 0.01 J/m² of PET-MAD's lowest. r²SCAN relaxed 6 forms, and the lowest that kept both leads' crystals whole is given, whose start PET-MAD had put 0.05 J/m² over its own. The faces, their terminations and orientation, and the repeat were chosen, and not searched. The interfaces were kept sharp, so mixing and reaction weren't tried.", "resistance": "Landauer transmission at zero bias between two semi-infinite perfect crystals, from plane-wave PAW DFT in our DFT code, in r²SCAN, PBEsol and LDA, all on one structure. The junction's potential comes from a slab of 448 atoms, with about 15 Å or more of each crystal, k-points that span 38 Å or more, a Gaussian smearing of 0.1 eV and no search for lower electronic states. Each crystal's potential comes from a bulk run of its own. The plane waves fade out smoothly around 510 eV in r²SCAN, 480 eV in PBEsol and 510 eV in LDA. The conductance per area, G, is averaged over the electrons' energies at 300 K, with the atoms at rest, and is summed over 52 inequivalent k-points in r²SCAN, on a fixed mesh of 10×10. With G₁ and G₂ the perfect crystals' ballistic conductances, the specific resistance is 1/G − (1/G₁ + 1/G₂)/2, a formula that takes the arriving electrons' directions to be randomised. G is both spins' sum, as if they mixed freely in the crystals. 1 fΩ m² is 10⁻¹⁵ Ω m².", "adhesion": "The work of adhesion parts two materials. A bare lead is left with a perfect, pure face, for which any atoms come from or go to its bulk, and a film stays on its other side. Each half keeps the stack's plane lattice, and was shaken and relaxed by r²SCAN, with no search for reconstructions. The energies are single points with 18 k-points and 0.15 eV of smearing, extrapolated to none, each with a search for lower electronic states, which tries other magnetic orders in r²SCAN only. PBEsol and RPBE use r²SCAN's structures, scaled evenly to their own mean volume of the two leads."}, "checks_and_errors": {"resistance": "This method missed its lab check. On sharp joins of 27 pairs of elemental metals, the main method differed from the resistances measured in cold, mostly sputtered multilayers by a factor of 1.8 on average, with 16 too high, and several off by over threefold. A magnet counted by a quarter of the sum of its two spins' resistances. Without the 4 pairs that mix most in those samples the mean factor was 1.6. Where two pairs' measurements differ by over 75%, it ordered them rightly 83% of the time. Through a layer of h-BN it was many orders of magnitude under the one measurement, whose transferred sheet may not have been in clean contact. We found no usable measurement for a conducting liner, a residue or a compound's join. As a second code, SIESTA with TBtrans repeated 88 of our smaller junctions in PBEsol, on the same structures and by the same formula. Of those, 53 had a liner or residue, and 81 were drawn at random. It gave no result on 2 more. It hadn't finished 2 more. Our DFT code's whole resistance differed from SIESTA's by a median 1.9%, and by at most 17%.", "adhesion": "Works of adhesion missed our lab check, on 12 similar pairs, nearly all with Cu. Clean cells at 0 K differed from the measurements, most of which were made hot, by 99% of their size on average (10 too high).", "our_tests_of_these_stacks": "In 12 stacks, longer leads with refined k-points moved the resistance by under 4%, but by 9% through graphene. In eight, denser k-points moved the work by under 1%. Relaxing 4 Å more of each lead moved the work by up to 3%, and the resistance by up to 4% in six joins and by 5, 9 and 21% through three crystalline films. In 11 such stacks drawn at random, a search of twice the effort from another seed found a form over 0.01 J/m² lower once, by 0.08 J/m². The match matters more: Mo(001) | TiN(001) | Mo(001) had about three times the resistance and twice the adhesion with Mo[100] along TiN[110], atom for atom, as with their cube axes aligned, at 8:9 cells.", "limits": "The film has no vacancies or grain boundaries, and its atoms are at rest, so it lacks a real film's own resistivity, and its resistance needn't rise with its thickness. A real liner is often amorphous, off its formula or oxidised. A small repeat has no widely spaced misfit dislocations, and fixes the crystals' orientation and strain."}, "layers_in_r²SCAN": {"lower Rh": {"crystal": "fcc", "surface_cells": 16, "principal_strains_in_the_plane_percent": [0.3, -0.8], "strain_along_the_normal_percent": 0.1}, "TiN": {"crystal": "rock salt", "surface_cells": 11, "principal_strains_in_the_plane_percent": [1.6, -0.5], "height_from_its_lowest_atom_to_its_highest_A": 10.97, "mean_and_largest_distance_of_an_atom_from_its_crystal's_site_A": [0.05, 0.25], "least_angle_between_its_closest_rows_of_metal_atoms_and_those_of_the_crystal_below_deg": 4}, "upper Rh": {"crystal": "fcc", "surface_cells": 16, "principal_strains_in_the_plane_percent": [0.3, -0.8], "strain_along_the_normal_percent": 0.1, "least_angle_between_its_closest_rows_of_metal_atoms_and_those_of_the_crystal_below_deg": 4, "orientation": "the lower lead's, turned by 180° about the normal"}, "atoms_added_to_the_lower_and_the_upper_lead's_perfect_face": [0, -4]}, "resistance": {"by_method": {"r²SCAN": {"specific_resistance_fOhm_m2": 4.16, "conductance_per_fOhm_m2": 0.2169, "perfect_crystal's_ballistic_conductance_per_fOhm_m2": 2.22, "percent_of_channels_reflected": 90.3, "specific_resistance_by_spin_fOhm_m2": {"up": 8.3, "down": 8.37}, "change_in_the_resistance_on_every_other_k_point_percent": -1.3}, "PBEsol": {"specific_resistance_fOhm_m2": 3.81, "conductance_per_fOhm_m2": 0.2347, "perfect_crystal's_ballistic_conductance_per_fOhm_m2": 2.21, "percent_of_channels_reflected": 89.4, "specific_resistance_by_spin_fOhm_m2": {"up": 7.62, "down": 7.62}, "change_in_the_resistance_on_every_other_k_point_percent": -1.1}, "LDA": {"specific_resistance_fOhm_m2": 3.8, "conductance_per_fOhm_m2": 0.2353, "perfect_crystal's_ballistic_conductance_per_fOhm_m2": 2.22, "percent_of_channels_reflected": 89.4, "specific_resistance_by_spin_fOhm_m2": {"up": 7.6, "down": 7.6}, "change_in_the_resistance_on_every_other_k_point_percent": -1.3}}, "range_across_methods_as_percent_of_their_mean": 9.2, "what_it_adds_to_a_via_of_10_by_10_nm_in_r²SCAN_ohm": 41.6}, "adhesion": {"lower Rh | TiN": {"work_of_adhesion_J_m2": {"r²SCAN": 2.25, "PBEsol": 2.24, "RPBE": 1.49}, "work_functions_of_the_parted_faces_in_r²SCAN_eV": {"lower half": 5.14, "upper half": 2.78}}, "TiN | upper Rh": {"work_of_adhesion_J_m2": {"r²SCAN": 2.21, "PBEsol": 2.28, "RPBE": 1.51}, "work_functions_of_the_parted_faces_in_r²SCAN_eV": {"lower half": 2.79, "upper half": 5.14}}}, "other_low_forms": [{"r²SCAN_energy_over_the_given_form_J_m2": 0.009, "atoms_added_to_the_lower_and_the_upper_lead's_perfect_face": [0, 0], "r²SCAN_specific_resistance_fOhm_m2": 3.08}], "with_copper_for_comparison": {"Cu(111) | 6 atomic planes of TiN(001) | Cu(111)": {"specific_resistance_fOhm_m2": {"r²SCAN": 2.37, "PBEsol": 2.34, "LAK": 2.36}, "work_of_adhesion_J_m2": {"r²SCAN": 1.31, "PBEsol": 1.42, "RPBE": 0.71}}}, "bonds_and_charges_in_r²SCAN": {"lower Rh | TiN": {"spacing_of_the_two_first_layers_A": 2.33, "their_ranges_of_heights_A": [0.41, 0.4], "pairs_of_the_two_materials": {"Rh-N": {"shortest_A": 2.13, "within_2.56_A": {"per_nm2": 5.0, "mean_A": 2.22}}, "Rh-Ti": {"shortest_A": 2.41, "within_3.44_A": {"per_nm2": 41.2, "mean_A": 2.87}}}, "atoms_at_the_interface": {"lower Rh": {"Rh": {"atoms": 16, "mean_bader_charge_e": -0.2, "mean_hirshfeld_moment_muB": -0.01}}, "TiN": {"Ti": {"atoms": 11, "mean_bader_charge_e": 1.83, "mean_hirshfeld_moment_muB": 0.0}, "N": {"atoms": 11, "mean_bader_charge_e": -1.65, "mean_hirshfeld_moment_muB": 0.0}}}}, "TiN | upper Rh": {"spacing_of_the_two_first_layers_A": 1.97, "their_ranges_of_heights_A": [0.27, 0.35], "pairs_of_the_two_materials": {"N-Rh": {"shortest_A": 2.01, "within_2.56_A": {"per_nm2": 11.0, "mean_A": 2.05}}, "Ti-Rh": {"shortest_A": 2.4, "within_3.44_A": {"per_nm2": 44.2, "mean_A": 2.82}}}, "atoms_at_the_interface": {"TiN": {"Ti": {"atoms": 11, "mean_bader_charge_e": 1.8, "mean_hirshfeld_moment_muB": 0.01}, "N": {"atoms": 11, "mean_bader_charge_e": -1.64, "mean_hirshfeld_moment_muB": 0.0}}, "upper Rh": {"Rh": {"atoms": 12, "mean_bader_charge_e": -0.15, "mean_hirshfeld_moment_muB": -0.06}}}}, "the leads' deeper relaxed planes": {"lower Rh": {"Rh": {"atoms": 32, "mean_bader_charge_e": 0.0, "mean_hirshfeld_moment_muB": -0.07}}, "upper Rh": {"Rh": {"atoms": 32, "mean_bader_charge_e": -0.01, "mean_hirshfeld_moment_muB": -0.11}}}, "net_bader_charge_e_per_nm2": {"lower Rh": -3.2, "TiN": 5.4, "upper Rh": -2.2}}, "notes": ["In r²SCAN, PBEsol and LDA: some or all of the moments that the run started with faded.", "The largest moment between the leads is 0.0 μB in r²SCAN, 0.0 μB in PBEsol and 0.0 μB in LDA.", "r²SCAN found moments of up to 0.5 μB in the stack, 0.5 μB in the lower half of cut 1, 0.5 μB in the upper half of cut 1, 0.5 μB in the lower half of cut 2 and 0.5 μB in the upper half of cut 2, counting the slab's far faces. The other methods' single points lost them, so those moments may be an artefact of r²SCAN."], "structure": {"about": "The relaxed slab. Its first 32 atoms and its next 32 are perfect crystal, which the lower and the upper lead continue.", "cell_A": [[9.6146, 0.0, 0.0], [2.9341, 10.3556, 0.0], [0.0, 0.0, 46.0]], "atoms_A": [["Rh", 4.417, 4.334, 8.698], ["Rh", 7.004, 4.981, 8.698], ["Rh", 9.591, 5.628, 8.698], ["Rh", 2.563, 6.276, 8.698], ["Rh", 5.15, 6.923, 8.698], ["Rh", 7.737, 7.57, 8.698], ["Rh", 10.324, 8.217, 8.698], ["Rh", 3.297, 8.865, 8.698], ["Rh", 5.884, 9.512, 8.698], ["Rh", 8.471, 10.159, 8.698], ["Rh", 8.124, 0.451, 8.698], ["Rh", 1.096, 1.098, 8.698], ["Rh", 3.683, 1.745, 8.698], ["Rh", 6.27, 2.392, 8.698], ["Rh", 8.857, 3.04, 8.698], ["Rh", 1.83, 3.687, 8.698], ["Rh", 5.521, 5.418, 6.5], ["Rh", 8.108, 6.065, 6.5], ["Rh", 10.695, 6.712, 6.5], ["Rh", 3.667, 7.359, 6.5], ["Rh", 6.254, 8.006, 6.5], ["Rh", 8.841, 8.654, 6.5], ["Rh", 11.428, 9.301, 6.5], ["Rh", 4.401, 9.948, 6.5], ["Rh", 4.054, 0.24, 6.5], ["Rh", 6.641, 0.887, 6.5], ["Rh", 9.228, 1.534, 6.5], ["Rh", 2.2, 2.181, 6.5], ["Rh", 4.787, 2.829, 6.5], ["Rh", 7.374, 3.476, 6.5], ["Rh", 9.961, 4.123, 6.5], ["Rh", 2.934, 4.77, 6.5], ["Rh", 4.763, 5.352, 36.808], ["Rh", 2.176, 4.704, 36.808], ["Rh", 9.204, 4.057, 36.808], ["Rh", 6.617, 3.41, 36.808], ["Rh", 4.03, 2.763, 36.808], ["Rh", 1.443, 2.116, 36.808], ["Rh", 8.47, 1.468, 36.808], ["Rh", 5.883, 0.821, 36.808], ["Rh", 3.296, 0.174, 36.808], ["Rh", 3.643, 9.882, 36.808], ["Rh", 10.671, 9.235, 36.808], ["Rh", 8.084, 8.588, 36.808], ["Rh", 5.497, 7.941, 36.808], ["Rh", 2.91, 7.293, 36.808], ["Rh", 9.937, 6.646, 36.808], ["Rh", 7.35, 5.999, 36.808], ["Rh", 5.867, 6.435, 39.006], ["Rh", 3.28, 5.788, 39.006], ["Rh", 10.308, 5.141, 39.006], ["Rh", 7.721, 4.493, 39.006], ["Rh", 5.134, 3.846, 39.006], ["Rh", 2.547, 3.199, 39.006], ["Rh", 9.574, 2.552, 39.006], ["Rh", 6.987, 1.905, 39.006], ["Rh", 4.4, 1.257, 39.006], ["Rh", 1.813, 0.61, 39.006], ["Rh", 11.775, 10.318, 39.006], ["Rh", 9.188, 9.671, 39.006], ["Rh", 6.601, 9.024, 39.006], ["Rh", 4.014, 8.377, 39.006], ["Rh", 11.041, 7.73, 39.006], ["Rh", 8.454, 7.082, 39.006], ["Rh", 1.063, 1.053, 15.568], ["Rh", 3.68, 1.757, 15.588], ["Rh", 6.298, 2.442, 15.583], ["Rh", 8.912, 3.113, 15.52], ["Rh", 1.839, 3.745, 15.259], ["Rh", 4.413, 4.405, 15.232], ["Rh", 7.0, 5.059, 15.241], ["Rh", 9.592, 5.666, 15.228], ["Rh", 2.558, 6.253, 15.206], ["Rh", 5.151, 6.911, 15.191], ["Rh", 7.744, 7.58, 15.181], ["Rh", 10.325, 8.204, 15.182], ["Rh", 3.305, 8.807, 15.211], ["Rh", 5.884, 9.445, 15.228], ["Rh", 8.448, 10.108, 15.254], ["Rh", 8.068, 0.38, 15.476], ["Rh", 2.207, 2.136, 13.192], ["Rh", 4.803, 2.79, 13.183], ["Rh", 7.393, 3.449, 13.168], ["Rh", 9.967, 4.102, 13.075], ["Rh", 2.941, 4.748, 13.023], ["Rh", 5.525, 5.398, 13.007], ["Rh", 8.103, 6.047, 13.0], ["Rh", 10.69, 6.691, 12.994], ["Rh", 3.673, 7.338, 12.988], ["Rh", 6.273, 7.989, 12.983], ["Rh", 8.87, 8.643, 12.992], ["Rh", 11.453, 9.297, 13.033], ["Rh", 4.412, 9.945, 13.064], ["Rh", 4.06, 0.237, 13.087], ["Rh", 6.652, 0.881, 13.145], ["Rh", 9.226, 1.509, 13.248], ["Rh", 3.314, 3.234, 10.906], ["Rh", 5.906, 3.875, 10.898], ["Rh", 8.488, 4.519, 10.879], ["Rh", 11.07, 5.172, 10.853], ["Rh", 4.042, 5.824, 10.84], ["Rh", 6.627, 6.475, 10.834], ["Rh", 9.215, 7.126, 10.837], ["Rh", 11.804, 7.783, 10.846], ["Rh", 4.781, 8.439, 10.853], ["Rh", 7.374, 9.092, 10.856], ["Rh", 9.966, 9.742, 10.866], ["Rh", 9.614, 0.033, 10.883], ["Rh", 2.583, 0.678, 10.894], ["Rh", 5.172, 1.318, 10.907], ["Rh", 7.756, 1.954, 10.932], ["Rh", 10.336, 2.589, 10.926], ["Ti", 7.613, 4.528, 17.548], ["Ti", 10.547, 5.441, 17.506], ["Ti", 3.774, 6.361, 17.462], ["Ti", 6.58, 7.31, 17.442], ["Ti", 9.414, 8.234, 17.471], ["Ti", 2.714, 9.156, 17.525], ["Ti", 5.648, 10.109, 17.565], ["Ti", 5.621, 0.709, 17.582], ["Ti", 8.53, 1.666, 17.631], ["Ti", 1.813, 2.63, 17.583], ["Ti", 4.687, 3.576, 17.57], ["N", 9.474, 3.543, 17.688], ["N", 2.789, 4.498, 17.828], ["N", 5.657, 5.436, 17.842], ["N", 8.53, 6.372, 17.824], ["N", 11.422, 7.308, 17.813], ["N", 4.689, 8.244, 17.832], ["N", 7.562, 9.181, 17.821], ["N", 10.475, 10.14, 17.695], ["N", 0.833, 0.724, 17.699], ["N", 3.709, 1.661, 17.711], ["N", 6.58, 2.604, 17.706], ["Ti", 9.49, 3.561, 19.804], ["Ti", 2.771, 4.501, 19.812], ["Ti", 5.661, 5.444, 19.801], ["Ti", 8.542, 6.381, 19.794], ["Ti", 11.42, 7.306, 19.791], ["Ti", 4.688, 8.238, 19.795], ["Ti", 7.576, 9.181, 19.796], ["Ti", 10.469, 10.121, 19.801], ["Ti", 0.82, 0.715, 19.8], ["Ti", 3.707, 1.663, 19.805], ["Ti", 6.591, 2.612, 19.801], ["N", 1.788, 2.607, 19.763], ["N", 4.684, 3.548, 19.784], ["N", 7.574, 4.49, 19.785], ["N", 10.458, 5.427, 19.787], ["N", 3.731, 6.372, 19.813], ["N", 6.615, 7.312, 19.818], ["N", 9.504, 8.255, 19.788], ["N", 2.774, 9.193, 19.779], ["N", 5.664, 10.134, 19.781], ["N", 5.624, 0.719, 19.765], ["N", 8.514, 1.663, 19.756], ["Ti", 1.788, 2.61, 21.934], ["Ti", 4.679, 3.552, 21.948], ["Ti", 7.567, 4.493, 21.951], ["Ti", 10.459, 5.431, 21.958], ["Ti", 3.732, 6.37, 21.972], ["Ti", 6.618, 7.308, 21.976], ["Ti", 9.503, 8.248, 21.959], ["Ti", 2.775, 9.188, 21.947], ["Ti", 5.667, 10.13, 21.947], ["Ti", 5.625, 0.718, 21.934], ["Ti", 8.515, 1.664, 21.919], ["N", 3.707, 1.663, 21.886], ["N", 6.596, 2.605, 21.887], ["N", 9.485, 3.548, 21.893], ["N", 2.76, 4.489, 21.921], ["N", 5.65, 5.429, 21.928], ["N", 8.537, 6.369, 21.925], ["N", 11.423, 7.31, 21.919], ["N", 4.698, 8.251, 21.92], ["N", 7.588, 9.191, 21.917], ["N", 10.475, 10.133, 21.891], ["N", 0.817, 0.721, 21.883], ["Ti", 3.708, 1.663, 23.978], ["Ti", 6.593, 2.607, 23.981], ["Ti", 9.479, 3.548, 24.001], ["Ti", 2.757, 4.484, 24.003], ["Ti", 5.651, 5.424, 24.019], ["Ti", 8.54, 6.36, 24.01], ["Ti", 11.422, 7.309, 24.009], ["Ti", 4.702, 8.251, 24.006], ["Ti", 7.591, 9.192, 24.007], ["Ti", 10.475, 10.137, 23.989], ["Ti", 0.817, 0.724, 23.981], ["N", 5.625, 0.723, 24.04], ["N", 8.51, 1.663, 24.034], ["N", 1.787, 2.604, 24.041], ["N", 4.675, 3.543, 24.054], ["N", 7.566, 4.484, 24.063], ["N", 10.455, 5.426, 24.064], ["N", 3.73, 6.368, 24.057], ["N", 6.623, 7.309, 24.059], ["N", 9.506, 8.249, 24.053], ["N", 2.781, 9.195, 24.039], ["N", 5.67, 10.136, 24.04], ["Ti", 5.624, 0.728, 26.119], ["Ti", 8.496, 1.665, 26.12], ["Ti", 1.792, 2.603, 26.123], ["Ti", 4.671, 3.537, 26.142], ["Ti", 7.563, 4.482, 26.154], ["Ti", 10.45, 5.426, 26.152], ["Ti", 3.722, 6.367, 26.118], ["Ti", 6.64, 7.306, 26.121], ["Ti", 9.506, 8.237, 26.125], ["Ti", 2.79, 9.2, 26.097], ["Ti", 5.678, 10.131, 26.102], ["N", 10.476, 10.134, 26.159], ["N", 0.815, 0.718, 26.156], ["N", 3.704, 1.657, 26.159], ["N", 6.592, 2.604, 26.184], ["N", 9.479, 3.547, 26.154], ["N", 2.752, 4.487, 26.185], ["N", 5.646, 5.426, 26.162], ["N", 8.542, 6.355, 26.215], ["N", 11.428, 7.313, 26.162], ["N", 4.706, 8.255, 26.168], ["N", 7.595, 9.192, 26.169], ["Ti", 10.48, 10.136, 28.285], ["Ti", 0.817, 0.67, 28.292], ["Ti", 3.688, 1.623, 28.313], ["Ti", 6.57, 2.595, 28.376], ["Ti", 9.492, 3.471, 28.266], ["Ti", 2.748, 4.494, 28.347], ["Ti", 5.624, 5.484, 28.253], ["Ti", 8.559, 6.344, 28.415], ["Ti", 11.452, 7.373, 28.275], ["Ti", 4.719, 8.285, 28.314], ["Ti", 7.61, 9.194, 28.293], ["N", 2.791, 9.199, 28.151], ["N", 5.677, 10.128, 28.145], ["N", 5.621, 0.717, 28.16], ["N", 8.494, 1.65, 28.169], ["N", 1.782, 2.593, 28.171], ["N", 4.639, 3.529, 28.176], ["N", 7.517, 4.472, 28.263], ["N", 10.492, 5.432, 28.243], ["N", 3.746, 6.384, 28.165], ["N", 6.641, 7.314, 28.17], ["N", 9.512, 8.244, 28.168], ["Rh", 5.737, 10.122, 30.171], ["Rh", 8.521, 1.521, 30.196], ["Rh", 2.788, 9.091, 30.174], ["Rh", 4.096, 6.463, 30.175], ["Rh", 9.569, 8.28, 30.18], ["Rh", 6.766, 7.411, 30.186], ["Rh", 11.03, 5.874, 30.239], ["Rh", 6.697, 4.542, 30.26], ["Rh", 4.271, 3.357, 30.182], ["Rh", 1.591, 2.37, 30.188], ["Rh", 9.166, 4.214, 30.52], ["Rh", 5.663, 0.717, 30.181], ["Rh", 2.607, 3.193, 32.432], ["Rh", 9.614, 2.508, 32.447], ["Rh", 6.997, 1.877, 32.376], ["Rh", 4.404, 1.251, 32.379], ["Rh", 1.825, 0.613, 32.415], ["Rh", 11.782, 10.316, 32.409], ["Rh", 9.189, 9.666, 32.401], ["Rh", 6.606, 9.001, 32.396], ["Rh", 4.04, 8.345, 32.371], ["Rh", 11.059, 7.716, 32.336], ["Rh", 8.448, 7.064, 32.375], ["Rh", 5.841, 6.395, 32.402], ["Rh", 3.234, 5.752, 32.459], ["Rh", 10.311, 5.122, 32.594], ["Rh", 7.725, 4.483, 32.609], ["Rh", 5.186, 3.844, 32.477], ["Rh", 3.672, 4.27, 34.644], ["Rh", 1.087, 3.61, 34.663], ["Rh", 8.103, 2.956, 34.654], ["Rh", 5.512, 2.316, 34.615], ["Rh", 2.925, 1.675, 34.623], ["Rh", 0.337, 1.017, 34.627], ["Rh", 7.362, 0.379, 34.615], ["Rh", 7.711, 10.094, 34.603], ["Rh", 5.128, 9.444, 34.606], ["Rh", 2.547, 8.798, 34.608], ["Rh", 9.568, 8.155, 34.608], ["Rh", 6.974, 7.508, 34.619], ["Rh", 4.381, 6.863, 34.629], ["Rh", 1.806, 6.23, 34.657], ["Rh", 8.829, 5.593, 34.688], ["Rh", 6.24, 4.934, 34.675]]}, "run_times": ["r²SCAN relaxation of a bulk crystal, in our DFT code, 2 runs (1 to 2 atoms): 6 s each on 8 vCPUs (AMD EPYC).", "r²SCAN relaxation of the bulk crystals on their common plane lattice, in our DFT code (1 atoms): 128 s on 8 vCPUs (AMD EPYC).", "search for the stack's forms with the learned potentials PET-MAD-XS and PET-MAD, 2 runs (292 atoms): 1,661 to 2,246 s each on 16 vCPUs (AMD EPYC, Intel Xeon).", "r²SCAN relaxation of the stack, in our DFT code, 7 runs (286 to 292 atoms): 59 to 109 s each on one H200.", "r²SCAN single point of a strained bulk crystal, in our DFT code (1 atoms): 73 s on 8 vCPUs (AMD EPYC).", "r²SCAN single point, in our DFT code, 9 runs (80 to 292 atoms): 107 to 591 s each on one H200.", "r²SCAN relaxation of one of the parted halves, in our DFT code, 5 runs (80 to 212 atoms): 14 to 62 s each on one H200.", "PBEsol relaxation of a bulk crystal, in our DFT code (1 atoms): 5 s on 8 vCPUs (AMD EPYC).", "PBEsol single point, in our DFT code, 5 runs (80 to 288 atoms): 21 to 82 s each on one H200.", "RPBE relaxation of a bulk crystal, in our DFT code (1 atoms): 5 s on 8 vCPUs (AMD EPYC).", "RPBE single point, in our DFT code, 5 runs (80 to 288 atoms): 26 to 126 s each on one H200.", "r²SCAN relaxation of one of the parted halves, in our DFT code (208 atoms): 52 s on one H100.", "PBEsol single point of a strained bulk crystal, in our DFT code (1 atoms): 66 s on 16 vCPUs (Intel Xeon).", "RPBE single point of a strained bulk crystal, in our DFT code (1 atoms): 62 s on 16 vCPUs (AMD EPYC).", "r²SCAN transmission in our DFT code, 2 runs (448 to 452 atoms): 346 to 2,343 s each on one H200.", "PBEsol transmission in our DFT code (448 atoms): 1,005 s on one H200.", "LDA transmission in our DFT code (448 atoms): 1,126 s on one H200."]}